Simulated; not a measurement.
{"formula": "C14H28Cu2O20", "space_group": "P-1", "property": "effective masses", "method": {"name": "r²SCAN+rVV10 without spin–orbit coupling or phonons, as the bare bands' conductivity masses, averaged over each edge's carriers at 300 K", "program": "The DFT code and BoltzTraP2 26.3.1", "known_error": "We have no test on magnets or on bands as narrow as its electrons' and holes', whose masses depend strongly on the functional, and whose real carriers often hop as small polarons."}, "notes": ["A carrier's mass is the harmonic mean over directions.", "The distance to the next band is the least at one k-point, among the states within 0.1 eV of the edge.", "A density-of-states mass is that of one band with both spins which would hold as many carriers.", "The moments are held in their order, which a real crystal may have lost at 300 K. Another order, even of nearly the same energy, can halve or double a heavy mass.", "Values are capped at 50 mₑ. A heavier mass is only rough, and the interpolation's noise can make it far too light.", "Coordinates of k are in the reciprocal axes of the conventional cell.", "The remaining notes are on the crystal's structure and ground state.", "r²SCAN binds monovalent Cu in oxides too weakly against divalent Cu and the metal, by about 0.1 eV for each Cu atom in our test against measurement. So it makes Cu₂O unstable against CuO and Cu, though the real one is stable.", "Without a U, the gap in r²SCAN+rVV10 of a compound with moments on an open d shell can be several times too narrow.", "r²SCAN+rVV10 can choose the wrong magnetic order, or give one to a crystal that really has none."], "caution": "Some of these results are doubtful; see the notes after them.", "structure": {"cell": {"a": 7.166, "b": 8.143, "c": 9.439, "alpha": 83.87, "beta": 79.03, "gamma": 76.42}, "sites": [["Cu", "2i", 0.2109, 0.2045, 0.4143], ["H", "2i", -0.0373, 0.6109, 0.9186], ["H", "2i", 0.0736, 0.7248, 0.7169], ["H", "2i", 0.0886, 0.8919, 0.6164], ["H", "2i", 0.1034, 0.4938, 0.8058], ["H", "2i", 0.2105, 0.4931, 0.2719], ["H", "2i", 0.3107, 0.6398, 0.8959], ["H", "2i", 0.3469, 0.2575, 0.8649], ["H", "2i", 0.3882, 0.6719, 0.0303], ["H", "2i", 0.409, 0.113, 0.1005], ["H", "2i", 0.3806, 0.3609, 0.1839], ["H", "2i", 0.3429, 0.4696, 0.6151], ["H", "2i", 0.464, 0.58, 0.3202], ["H", "2i", 0.4845, 0.6919, 0.5875], ["H", "2i", 0.4694, 0.8485, 0.4678], ["C", "2i", 0.0178, 0.9588, 0.069], ["C", "2i", 0.1092, 0.1446, 0.8572], ["C", "2i", 0.1137, 0.2109, 0.7031], ["C", "2i", 0.1788, 0.983, 0.126], ["C", "2i", 0.2649, 0.8718, 0.2458], ["C", "2i", 0.2527, 0.1764, 0.9222], ["C", "2i", 0.287, 0.0957, 0.0561], ["O", "2i", 0.0534, 0.7817, 0.6213], ["O", "2i", 0.0956, 0.5864, 0.8679], ["O", "2i", 0.1166, 0.363, 0.6696], ["O", "2i", 0.132, 0.1027, 0.6099], ["O", "2i", 0.2501, 0.3751, 0.2486], ["O", "2i", 0.2912, 0.7139, 0.2363], ["O", "2i", 0.3222, 0.9397, 0.3383], ["O", "2i", 0.4156, 0.6789, 0.9251], ["O", "2i", 0.4313, 0.5159, 0.6566], ["O", "2i", 0.4725, 0.2001, 0.4461]], "relaxed_in": "r²SCAN+rVV10", "starting_structure": "a measured one from the Crystallography Open Database"}, "values": {"electron_mass_mₑ": 11, "electron_masses_by_direction_mₑ": {"along a": 3.9, "at 4° from the normal to the ac plane": "over 50", "normal to the ab plane": "over 50"}, "electron_density_of_states_mass_mₑ": 6.0, "effective_density_of_conduction_states_at_300_K_per_cm3": 3.6e+20, "conduction_bottom_at": "Γ", "distance_to_the_next_conduction_band_of_its_spin_eV": 0.03, "distance_to_the_conduction_bottom_of_the_other_spin_eV": 1.24, "hole_mass_mₑ": 7.3, "hole_masses_by_direction_mₑ": {"along c": 2.6, "at 13° from [110]": "over 50", "at 3° from [1−10]": "over 50"}, "hole_density_of_states_mass_mₑ": 7.2, "effective_density_of_valence_states_at_300_K_per_cm3": 4.9e+20, "valence_top_at": "zone-boundary point k = (0, 0.5, 0)", "distance_to_the_next_valence_band_of_its_spin_eV": 0.02, "distance_to_the_valence_top_of_the_other_spin_eV": 0.11}, "ground_state": {"method": "r²SCAN+rVV10", "program": "dft", "energy_above_hull_meV_per_atom": 99, "magnetic_order": "ferromagnetic", "kind_of_order_is_decided_in_this_method": false}, "notes_on_the_results": {"notes": ["Electrons, whose edge lies at Γ: 3.91 mₑ along a, 94 at 4° from the normal to the ac plane and 170 normal to the ab plane, with a harmonic mean of 11.0. Their density-of-states mass, that of one band with both spins which would hold as many carriers as all their valleys do, is 5.96 mₑ. At the edge's own wavevector, the next band of its spin lies 0.09 eV higher. Among the states within 0.1 eV of the edge, that vertical distance falls to about 0.03 eV. The other spin's edge lies about 1.24 eV higher.", "Holes, whose edge lies at the zone-boundary point k = (0, 0.5, 0): 2.58 mₑ along c, 73 at 13° from [110] and 150 at 3° from [1−10], with a harmonic mean of 7.35. Their density-of-states mass, that of one band with both spins which would hold as many carriers as all their valleys do, is 7.23 mₑ. At the edge's own wavevector, the next band of its spin lies 0.09 eV lower. Among the states within 0.1 eV of the edge, that vertical distance falls to about 0.02 eV. The other spin's edge lies about 0.11 eV lower.", "The gap of these bands, 1.51 eV, is well under HSE06's, 3.32, but HSE06 can overstate the gaps of such compounds, so either may be the nearer.", "The remaining notes are on the crystal's structure and ground state.", "The crystal's relaxation moved far from the starting structure.", "Its volume ends 11% smaller than in the measured structure from which it began. The calculation leaves out thermal and zero-point expansion.", "The magnetic order is undecided, since the lowest states are too close to rank with confidence.", "The gap depends on the order: in r²SCAN+rVV10 and on the same k-points, another state, with opposed spins and no net moment, has a gap that is 0.09 eV wider."]}, "run_times": {"this_property": ["r²SCAN+rVV10 single point with band energies, 4 runs (64 atoms, 80 k-points, spin-polarised): from 80 s (bands at 61 k-points) to 5.0 min (bands at 320 k-points) on 16 vCPUs (AMD EPYC), summing to 11 min.", "BoltzTraP2, band interpolation and Boltzmann transport (64 atoms, 7 bands, 324 irreducible k-points): 3 s on 4 vCPUs (Intel Xeon).", "Together these used 3.0 vCPU-hours."]}}